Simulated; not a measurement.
{"formula": "ScRu2Si", "space_group": "P4/mmm", "property": "Bader charges", "method": {"name": "r²SCAN, with Bader's analysis of the density", "program": "our DFT code", "known_error": "In our tests on over 100 crystals, our DFT code's and VASP's mean charges of an element differed by 0.01 e in the median, and by about 0.3 e at most, in perchlorates, where our DFT code's match a calculation with all the electrons."}, "notes": ["A Bader charge is not an oxidation state: in a salt it's usually smaller, and in an alloy it also counts how the atoms share the space.", "Our own script averages the atoms' charges, and gives any maximum of the density on a bond between two like atoms of a non-metal or metalloid to those atoms.", "Electrons between the atoms, as in an electride, count as an atom's unless the density has a maximum there."], "structure": {"cell": {"a": 4.254, "c": 3.095}, "sites": [["Sc", "1a", 0, 0, 0], ["Ru", "2e", 0, 0.5, 0.5], ["Si", "1c", 0.5, 0.5, 0]], "relaxed_in": "r²SCAN", "starting_structure": "a calculated one from the Alexandria database"}, "values": {"mean_charges_e": {"Sc": 1.49, "Ru": -0.83, "Si": 0.16}, "mean_basin_volumes_Å3": {"Sc": 8.8, "Ru": 17.2, "Si": 12.9}}, "ground_state": {"method": "r²SCAN", "program": "our DFT code", "energy_above_hull_meV_per_atom": 30, "magnetic_order": "none"}, "run_times": {"this_property": ["Our DFT code, r²SCAN single point with Bader charges (4 atoms, 3,630 k-points): 18 s on 4 vCPUs (Intel Xeon)."]}}